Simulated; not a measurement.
{"series": "Ions by the loss of Cl from GeCl4L (L neutral), in the gas", "what_changes": "the ligand L", "about": "These values are gathered from the members' own records, and the series may have further members that aren't given here. A pair of members is compared in the methods that have both. The methods disagree on it if two put it in opposite orders, each by more than any stated margin, and it's otherwise too close to tell if one is within that margin. Signs are counted likewise. A percentage is null where the mean size is within the margin. Agreement between methods doesn't show that they're right.", "quantities": [{"quantity": "the threshold at 0 K of dissociative attachment, with the electron on what is lost, in eV", "methods_and_checks": ["A threshold is the least energy that an electron has to bring for the parts at rest, with no barrier or resonance calculated, and a negative one means that the step gives out energy. Single points in PySCF, in a triple-zeta basis with diffuse functions (quadruple zeta for CCSD(T)), on ωB97X-D3(BJ) structures, with a shared spin–orbit shift and, unless the value is vertical, zero-point energy. A member may never have been made. Each ion has the lowest form that any start reached. Other isomers weren't searched for, and may lie lower. Thresholds of attachment aren't checked against measurements."], "members": [{"member": "e⁻ + GeCl4(PMe3) → GeCl3(PMe3) + Cl⁻ (L = PMe3, trimethylphosphine)", "ωB97M-V": -0.37, "PBE0-D3(BJ)": -0.37, "r²SCAN-D4": -0.45, "B2GP-PLYP-D3(BJ)": -0.3}, {"member": "e⁻ + GeCl4(NH3) → GeCl3(NH3) + Cl⁻ (L = NH3, ammine)", "ωB97M-V": -0.21, "PBE0-D3(BJ)": -0.23, "r²SCAN-D4": -0.31, "B2GP-PLYP-D3(BJ)": -0.14, "CCSD(T)": -0.07}, {"member": "e⁻ + GeCl4(NHMe2) → GeCl3(NHMe2) + Cl⁻ (L = NHMe2, dimethylamine)", "ωB97M-V": -0.33, "PBE0-D3(BJ)": -0.32, "r²SCAN-D4": -0.4, "B2GP-PLYP-D3(BJ)": -0.26}, {"member": "e⁻ + GeCl4(NMe3) → GeCl3(NMe3) + Cl⁻ (L = NMe3, trimethylamine)", "ωB97M-V": -0.33, "PBE0-D3(BJ)": -0.36, "r²SCAN-D4": -0.46, "B2GP-PLYP-D3(BJ)": -0.27}, {"member": "e⁻ + GeCl4(py) → GeCl3(py) + Cl⁻ (L = py, pyridine)", "ωB97M-V": -0.27, "PBE0-D3(BJ)": -0.28, "r²SCAN-D4": -0.37, "B2GP-PLYP-D3(BJ)": -0.21}], "agreement": {"margin": 0.05, "all methods": {"on_each_member's_sign": {"agree": 5, "disagree": 0}, "on_each_pair's_order": {"agree": 5, "disagree": 0, "too_close_to_tell": 5}}, "PBE0-D3(BJ) against ωB97M-V": {"on_each_member's_sign": {"agree": 5, "disagree": 0}, "on_each_pair's_order": {"agree": 5, "disagree": 0, "too_close_to_tell": 5}, "mean_difference": -0.01, "mean_absolute_difference_as_percent_of_the_mean_size": 4.6, "mean_absolute_difference_in_changes_between_members_as_percent_of_their_mean_size": 26.3}, "r²SCAN-D4 against ωB97M-V": {"on_each_member's_sign": {"agree": 5, "disagree": 0}, "on_each_pair's_order": {"agree": 6, "disagree": 0, "too_close_to_tell": 4}, "mean_difference": -0.096, "mean_absolute_difference_as_percent_of_the_mean_size": 31.8, "mean_absolute_difference_in_changes_between_members_as_percent_of_their_mean_size": 36.8}, "B2GP-PLYP-D3(BJ) against ωB97M-V": {"on_each_member's_sign": {"agree": 5, "disagree": 0}, "on_each_pair's_order": {"agree": 6, "disagree": 0, "too_close_to_tell": 4}, "mean_difference": 0.066, "mean_absolute_difference_as_percent_of_the_mean_size": 21.9, "mean_absolute_difference_in_changes_between_members_as_percent_of_their_mean_size": 7.9}}}, {"quantity": "the threshold at 0 K of dissociative ionisation, in eV", "methods_and_checks": ["A threshold is the least energy that an electron has to bring for the parts at rest, with no barrier or resonance calculated, and a negative one means that the step gives out energy. Single points in PySCF, in a triple-zeta basis with diffuse functions (quadruple zeta for CCSD(T)), on ωB97X-D3(BJ) structures, with a shared spin–orbit shift and, unless the value is vertical, zero-point energy. A member may never have been made. Each ion has the lowest form that any start reached. Other isomers weren't searched for, and may lie lower. The check that follows covers only the members that are marked as within it. On 16 measured thresholds of dissociative ionisation (of halomethanes, three hydrides and three carbonyls), ωB97M-V is off by a mean of 0.25 eV (2.1%), which passes the limit of 3% that was set beforehand, as do its trends."], "members": [{"member": "e⁻ + GeCl4(PMe3) → GeCl3(PMe3)⁺ + Cl + 2 e⁻ (L = PMe3, trimethylphosphine)", "ωB97M-V": 8.96, "PBE0-D3(BJ)": 8.92, "r²SCAN-D4": 8.97, "B2GP-PLYP-D3(BJ)": 8.87}, {"member": "e⁻ + GeCl4(NH3) → GeCl3(NH3)⁺ + Cl + 2 e⁻ (L = NH3, ammine)", "ωB97M-V": 9.84, "PBE0-D3(BJ)": 9.82, "r²SCAN-D4": 9.88, "B2GP-PLYP-D3(BJ)": 9.77, "CCSD(T)": 9.8}, {"member": "e⁻ + GeCl4(NHMe2) → GeCl3(NHMe2)⁺ + Cl + 2 e⁻ (L = NHMe2, dimethylamine)", "ωB97M-V": 9.38, "PBE0-D3(BJ)": 9.36, "r²SCAN-D4": 9.42, "B2GP-PLYP-D3(BJ)": 9.28}, {"member": "e⁻ + GeCl4(NMe3) → GeCl3(NMe3)⁺ + Cl + 2 e⁻ (L = NMe3, trimethylamine)", "ωB97M-V": 9.13, "PBE0-D3(BJ)": 9.12, "r²SCAN-D4": 9.18, "B2GP-PLYP-D3(BJ)": 9.02}, {"member": "e⁻ + GeCl4(py) → GeCl3(py)⁺ + Cl + 2 e⁻ (L = py, pyridine)", "ωB97M-V": 9.12, "PBE0-D3(BJ)": 9.08, "r²SCAN-D4": 9.14, "B2GP-PLYP-D3(BJ)": 9.02}], "agreement": {"margin": 0.05, "all methods": {"on_each_member's_sign": {"agree": 5, "disagree": 0}, "on_each_pair's_order": {"agree": 9, "disagree": 0, "too_close_to_tell": 1}}, "PBE0-D3(BJ) against ωB97M-V": {"on_each_member's_sign": {"agree": 5, "disagree": 0}, "on_each_pair's_order": {"agree": 9, "disagree": 0, "too_close_to_tell": 1}, "mean_difference": -0.026, "mean_absolute_difference_as_percent_of_the_mean_size": 0.3, "mean_absolute_difference_in_changes_between_members_as_percent_of_their_mean_size": 4.0}, "r²SCAN-D4 against ωB97M-V": {"on_each_member's_sign": {"agree": 5, "disagree": 0}, "on_each_pair's_order": {"agree": 9, "disagree": 0, "too_close_to_tell": 1}, "mean_difference": 0.032, "mean_absolute_difference_as_percent_of_the_mean_size": 0.3, "mean_absolute_difference_in_changes_between_members_as_percent_of_their_mean_size": 5.0}, "B2GP-PLYP-D3(BJ) against ωB97M-V": {"on_each_member's_sign": {"agree": 5, "disagree": 0}, "on_each_pair's_order": {"agree": 9, "disagree": 0, "too_close_to_tell": 1}, "mean_difference": -0.094, "mean_absolute_difference_as_percent_of_the_mean_size": 1.0, "mean_absolute_difference_in_changes_between_members_as_percent_of_their_mean_size": 4.5}}}, {"quantity": "the threshold at 0 K of dissociative attachment, with the electron on what remains, in eV", "methods_and_checks": ["A threshold is the least energy that an electron has to bring for the parts at rest, with no barrier or resonance calculated, and a negative one means that the step gives out energy. Single points in PySCF, in a triple-zeta basis with diffuse functions (quadruple zeta for CCSD(T)), on ωB97X-D3(BJ) structures, with a shared spin–orbit shift and, unless the value is vertical, zero-point energy. A member may never have been made. Each ion has the lowest form that any start reached. Other isomers weren't searched for, and may lie lower. Thresholds of attachment aren't checked against measurements."], "members": [{"member": "e⁻ + GeCl4(PMe3) → GeCl3(PMe3)⁻ (as loosely held pieces) + Cl (L = PMe3, trimethylphosphine)", "note": "GeCl3(PMe3)⁻ has 1 stretched or broken Ge–P bond (5.62 Å). Without the long bond, its pieces are GeCl3 (Hirshfeld charge -0.85) and C3H9P (Hirshfeld charge -0.15). So this value isn't comparable with an intact ion's.", "ωB97M-V": -0.08, "PBE0-D3(BJ)": 0.17, "r²SCAN-D4": 0.13, "B2GP-PLYP-D3(BJ)": 0.11}, {"member": "e⁻ + GeCl4(NH3) → GeCl3(NH3)⁻ (as loosely held pieces) + Cl (L = NH3, ammine)", "note": "GeCl3(NH3)⁻ has 1 stretched or broken Ge–N bond (4.22 Å). Without the long bond, its pieces are GeCl3 (Hirshfeld charge -0.90) and NH3 (Hirshfeld charge -0.10). So this value isn't comparable with an intact ion's.", "ωB97M-V": -0.24, "PBE0-D3(BJ)": -0.15, "r²SCAN-D4": -0.13, "B2GP-PLYP-D3(BJ)": -0.18, "CCSD(T)": -0.18}, {"member": "e⁻ + GeCl4(NHMe2) → GeCl3(NHMe2)⁻ (as loosely held pieces) + Cl (L = NHMe2, dimethylamine)", "note": "GeCl3(NHMe2)⁻ has 1 stretched or broken Ge–Cl bond (4.39 Å). Without the long bond, its pieces are C2H7Cl2GeN (Hirshfeld charge -0.33) and Cl (Hirshfeld charge -0.67). So this value isn't comparable with an intact ion's.", "ωB97M-V": -0.1, "PBE0-D3(BJ)": -0.01, "r²SCAN-D4": -0.01, "B2GP-PLYP-D3(BJ)": -0.06}, {"member": "e⁻ + GeCl4(NMe3) → GeCl3(NMe3)⁻ (as loosely held pieces) + Cl (L = NMe3, trimethylamine)", "note": "GeCl3(NMe3)⁻ has 1 stretched or broken Ge–N bond (2.96 Å). Without the long bond, its pieces are GeCl3 (Hirshfeld charge -0.92) and C3H9N (Hirshfeld charge -0.08). So this value isn't comparable with an intact ion's.", "ωB97M-V": -0.08, "PBE0-D3(BJ)": 0.01, "r²SCAN-D4": 0.01, "B2GP-PLYP-D3(BJ)": 0.03}, {"member": "e⁻ + GeCl4(py) → GeCl3(py)⁻ (as loosely held pieces) + Cl (L = py, pyridine)", "note": "GeCl3(py)⁻ has 1 stretched or broken Ge–N bond (7.51 Å). Without the long bond, its pieces are GeCl3 (Hirshfeld charge -0.88) and C5H5N (Hirshfeld charge -0.12). So this value isn't comparable with an intact ion's.", "ωB97M-V": -0.31, "PBE0-D3(BJ)": -0.22, "r²SCAN-D4": -0.21, "B2GP-PLYP-D3(BJ)": -0.21}], "agreement": {"margin": 0.05, "all methods": {"on_each_member's_sign": {"agree": 2, "disagree": 1, "too_close_to_tell": 2}, "on_each_pair's_order": {"agree": 6, "disagree": 0, "too_close_to_tell": 4}}, "PBE0-D3(BJ) against ωB97M-V": {"on_each_member's_sign": {"agree": 2, "disagree": 1, "too_close_to_tell": 2}, "on_each_pair's_order": {"agree": 7, "disagree": 0, "too_close_to_tell": 3}, "mean_difference": 0.122, "mean_absolute_difference_as_percent_of_the_mean_size": 75.3, "mean_absolute_difference_in_changes_between_members_as_percent_of_their_mean_size": 51.6}, "r²SCAN-D4 against ωB97M-V": {"on_each_member's_sign": {"agree": 2, "disagree": 1, "too_close_to_tell": 2}, "on_each_pair's_order": {"agree": 7, "disagree": 0, "too_close_to_tell": 3}, "mean_difference": 0.12, "mean_absolute_difference_as_percent_of_the_mean_size": 74.1, "mean_absolute_difference_in_changes_between_members_as_percent_of_their_mean_size": 41.9}, "B2GP-PLYP-D3(BJ) against ωB97M-V": {"on_each_member's_sign": {"agree": 3, "disagree": 1, "too_close_to_tell": 1}, "on_each_pair's_order": {"agree": 6, "disagree": 0, "too_close_to_tell": 4}, "mean_difference": 0.1, "mean_absolute_difference_as_percent_of_the_mean_size": 61.7, "mean_absolute_difference_in_changes_between_members_as_percent_of_their_mean_size": 56.5}}}]}